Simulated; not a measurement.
{"formula": "BaCoO2", "space_group": "P3_121", "property": "piezoelectric response", "method": {"name": "r²SCAN+U (U = 2.3 eV on Co), from the Berry phases and stresses of strained cells, the Born charges and the vibrations at Γ, at 0 K, with those charges from Berry phases, and with the electronic permittivity in HSE06, in its magnetic order", "program": "dft", "known_error": "In our tests of r²SCAN on three crystals like wurtzite, d₃₃ was 2 to 20% from the measured one, and a soft crystal's coefficients, or those whose electrons' and atoms' parts largely cancel, can be much further off; none of those tests was on a magnet."}, "notes": ["Perturbation theory here doesn't take r²SCAN with spin, so the electronic permittivity, on which k² and g rest in part, is HSE06's. In our tests HSE06's electronic permittivity was 5% below the measured one in MnO, and 7 to 25% below PBEsol+U's in four oxides.", "The coefficients are the independent ones of one domain, in Voigt's notation, with x along a and y in the plane of a and b. e is for a held strain, and d for a free crystal.", "The remaining notes are on the crystal's structure and ground state.", "In our tests on oxides, the gap in r²SCAN with a U missed measured ones by 0.5 eV on average, and was about as often too wide as too narrow.", "r²SCAN+U can choose the wrong magnetic order, or give one to a crystal that really has none."], "values": {"largest_longitudinal_e_C_per_m2": 0.55, "largest_longitudinal_d_pC_per_N": 9.8, "largest_shear_d_pC_per_N": 19.8, "size_of_hydrostatic_d_pC_per_N": 0.0, "largest_longitudinal_g_mV_m_per_N": 82.0, "largest_thickness_coupling_k2_percent": 2.1, "largest_shear_thickness_coupling_k2_percent": 9.2, "largest_clamped_film_e31f_C_per_m2": 0.89, "largest_harvesting_figure_GPa": 7.1, "e_C_per_m2": {"e11": 0.55, "e14": 0.12}, "d_pC_per_N": {"d11": 9.8, "d14": 4.0}, "elastic_constants_GPa": {"C11": 132, "C12": 75.5, "C13": 69.9, "C33": 125, "C44": 36.6, "C14": -1.2}}, "structure": {"cell": {"a": 5.886, "c": 6.731}, "sites": [["Ba", "3a", 0.346, 0, "1/3"], ["Co", "3b", 0.4152, 0, "5/6"], ["O", "6c", 0.1258, 0.7001, 0.959]], "relaxed_in": "r²SCAN+U (U = 2.3 eV on Co)", "starting_structure": "a calculated one from the Materials Project"}, "ground_state": {"method": "r²SCAN+U", "program": "dft", "energy_above_hull_meV_per_atom": 0, "magnetic_order": "antiferromagnetic"}, "notes_on_the_results": {"notes": ["The longitudinal e is largest in size along a, at +0.55 C/m². Of that, −0.36 comes from the electrons with the atoms held, and +0.91 from the atoms' shifts.", "A plate's most nearly longitudinal thickness vibration has a coupling k² of up to 2.1%, with the plate's normal along a. Along it, the static permittivity with the cell held is 12.3, and the stiffness against stretching is 132 GPa. A shear thickness vibration's k² is up to 9.2%, with the normal along (x, y, z) = (0.00, 0.99, 0.10). Its motion is along (x, y, z) = (1.00, 0.00, 0.00), with an e of 0.55 C/m² in size and a stiffness at zero field of 27.9 GPa. The static permittivity along that normal is 12.3.", "In a film that its substrate holds in the plane, the transverse coefficient e₃₁,f, which is the charge on its faces for a stretch in the plane, is up to 0.89 C/m² in size, with the film's normal along a. With that normal, e₃₁,f is −0.89 C/m² for a stretch along (x, y, z) = (0.00, 0.98, −0.21), against −0.26 for one across that. Of the −0.89, +0.55 comes from the electrons with the atoms held, and −1.44 from the atoms' shifts. The harvesting figure e₃₁,f²/ε is up to 7.1 GPa, with the normal along a, where the film's relative permittivity is 12.5.", "In size, the largest longitudinal d is 9.8 pC/N, along a. The largest voltage coefficient g of a plate with electrodes on its faces, which is d over the free crystal's permittivity, both along its normal, is 82.0 mV m/N, along a. The largest shear coefficient of any cut is 19.8 pC/N in size, with the field along (x, y, z) = (0.00, 0.99, 0.10), and the shear in a plane that contains the field. The crystal isn't polar, so an equal pressure on all sides gives no polarisation.", "For comparison, the crystal was relaxed again and calculated wholly in PBEsol, with a U of 3.32 eV on Co. Its volume there is 3.0% smaller. That gives a largest longitudinal e of 0.54 C/m² and d of 10.3 pC/N. That relaxation, and any run in PBEsol with phonons or Berry phases, count in this record's times, but not in its values."]}, "run_times": {"this_property": ["r²SCAN+U finite-difference Γ-point phonons with their ground state (24 atoms, 50 k-points, spin-polarised): 51 min on 16 vCPUs (AMD EPYC).", "r²SCAN+U single point with Berry-phase polarisation, 18 runs (24 atoms, spin-polarised): from 91 s to 4.8 min (both of those: 75 k-points) on 16 vCPUs (AMD EPYC), summing to 70 min.", "HSE06 single point (24 atoms, 18 k-points, spin-polarised): 4.5 min on 16 vCPUs (AMD EPYC).", "HSE06 DFPT permittivity and Born charges with their ground state (24 atoms, 18 k-points, spin-polarised): 44 min on 32 vCPUs (AMD EPYC).", "PBEsol+U single point, 4 runs (24 atoms, 36 k-points, spin-polarised): from 12 s (light settings) to 21 s on 4 vCPUs (AMD EPYC), summing to 69 s.", "PBEsol+U single point (24 atoms, 144 k-points, spin-polarised): 22 s on 16 vCPUs (AMD EPYC).", "PBEsol+U search for the lowest filling of the orbitals, 2 runs (24 atoms, 9 k-points, spin-polarised, light settings): 7 to 34 s each on 4 vCPUs (AMD EPYC).", "PBEsol+U relaxation (24 atoms, 36 k-points, spin-polarised, 5 steps): 18 s on 16 vCPUs (AMD EPYC).", "PBEsol+U single point with band energies, 2 runs (24 atoms, 144 k-points, spin-polarised): 17 s (bands at 4 k-points) and 51 s (bands at 46 k-points) on 16 vCPUs (AMD EPYC).", "PBEsol+U DFPT Γ-point phonons, permittivity and Born charges with their ground state (24 atoms, 50 k-points, 72-point k-mesh for the field's response in a reduced basis, spin-polarised): 44 min on 16 vCPUs (AMD EPYC).", "PBEsol+U single point with Berry-phase polarisation, 5 runs (24 atoms, 108 k-points, spin-polarised): 1.7 to 2.7 min each on 16 vCPUs (AMD EPYC), summing to 12 min.", "Together these used 72 vCPU-hours."]}}